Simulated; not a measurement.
{"formula": "As2Se3", "space_group": "P2_1/c", "property": "a dopant's or impurity's charge states, levels and formation energy", "of": {"defect": "interstitial Ta"}, "series": ["Guests between the atoms in As2Se3 (P2_1/c)", "Ta between the atoms in different crystals"], "results": {"r²SCAN+rVV10": {"method": {"name": "r²SCAN+rVV10 supercell at one k-point, searched from several starting structures in PBEsol, corrected for its size, and set against HSE06's band edges, with the energies of the states that are stable or nearly so from a larger supercell of 120 atoms at four k-points", "program": "VASP 6.6.1 for the supercells and the alignment of the band edges, and our DFT code for the host's permittivities, gap in HSE06 and competing phases, with our own scripts for the search, the relaxations and the size correction", "known_error": "As it's run here, against 10 measured levels of interstitials (all in Si or Ge), this method was 0.08 eV off on average, or 7% of the gap (18% at worst), where guessing mid-gap is 27% off. Any that it didn't find in the gap (2) count as at its edge. That passed our mark. As it's run here, against 33 measured levels of 4d and 5d metals on a site (21 in Si or Ge), this method was 0.18 eV off on average, or 14% of the gap (35% at worst), and mostly too high, where guessing mid-gap is 26% off. Any that it didn't find in the gap (5) count as at its edge. That passed our mark. The tests of the method as it's run here weren't blind: the calculation, and our rules for which values count, were refined after results on those cases had been seen, though nothing was fitted to them. Formation energies were checked only for 8 interstitial 3d metals in Si, and were 0.43 eV (16%) from measured ones on average, and mostly too low.", "formation_energies": "They are VASP's, all raised by 0.01 eV, which is our DFT code's difference from it on single points at a charge of +1, each with its own elements. That is because VASP's PAW files here are lighter."}, "values": {"host_band_gap_in_HSE06_eV": 2.0, "stable_charges": [4, 1, -1, -2], "further_charges_may_be_stable": true, "transition_levels": [{"charges": "+4/+1", "above_valence_band_eV": 0.27, "below_conduction_band_eV": 1.73}, {"charges": "+1/-1", "above_valence_band_eV": 1.13, "below_conduction_band_eV": 0.87}, {"charges": "-1/-2", "above_valence_band_eV": 1.93, "below_conduction_band_eV": 0.07}], "formation_energy_with_fermi_level_at_valence_band_top_eV": {"+5": 0.96, "+4": 0.89, "+3": 1.19, "+2": 1.83, "+1": 1.68, "0": 2.85, "-1": 3.93, "-2": 5.86, "-3": 8.03}, "formation_energy_with_fermi_level_in_mid_gap_eV": 2.68, "growth_for_these_energies": {"favours_the_defect": "most", "chemical_potentials_from_elements_at_0_K_eV": {"Ta": -2.36}, "in_equilibrium_with": ["elemental As", "solid TaSe₃ from the Materials Project"]}, "unpaired_electrons": {"+4": 1, "+1": 0, "-1": 0, "-2": 1}, "capture_of_a_carrier": {"check_of_the_relaxation_energy": {"method": "r²SCAN+rVV10 in VASP, on its own structures, corrected for each cell's size", "in_the_first_supercell_at_one_k_point_eV": 0.27, "in_120_atoms_with_four_k_points_eV": 0.23}, "charge_before": -1, "captures": "hole", "zero_phonon_line_eV": 1.08, "relaxation_energy_eV": 0.27, "mean_phonon_energy_meV": null, "huang_rhys_factor": null, "classical_barrier_to_nonradiative_capture_eV": null, "emission_peak_if_radiative_eV": 0.82, "emission_width_at_300_K_eV": 0.28}}, "bader_charges": {"method": "Bader's partition of r²SCAN+rVV10's density in our DFT code, on VASP's structures and spins, in units of e. They are usually much smaller than formal charges.", "by_the_cell's_charge": {"+4": {"guest": 1.79, "nearest_neighbours": [{"element": "Se", "count": 6, "mean_charge": -0.45}]}, "+1": {"guest": 1.65, "nearest_neighbours": [{"element": "As", "count": 2, "mean_charge": 0.15, "in_the_perfect_crystal": 0.54}, {"element": "Se", "count": 4, "mean_charge": -0.51, "in_the_perfect_crystal": -0.37}]}, "−1": {"guest": 1.66, "nearest_neighbours": [{"element": "As", "count": 2, "mean_charge": -0.06, "in_the_perfect_crystal": 0.54}, {"element": "Se", "count": 4, "mean_charge": -0.56, "in_the_perfect_crystal": -0.35}]}, "−2": {"guest": 1.64, "nearest_neighbours": [{"element": "As", "count": 2, "mean_charge": -0.09, "in_the_perfect_crystal": 0.54}, {"element": "Se", "count": 4, "mean_charge": -0.58, "in_the_perfect_crystal": -0.35}]}}}, "second_code": {"method": "Our DFT code repeated the stable states in r²SCAN+rVV10 as single points on VASP's structures and spins, with its own PAW files and its own energies of the elements. It then searched each for a lower electronic state, with the spin free and the atoms held. The structures, the band edges, any change in a larger supercell and any hydrogen-like estimate are taken from the first calculation, so those aren't checked.", "levels_above_valence_band": {"(+4/+1)": {"VASP_eV": 0.27, "dft_eV": 0.27, "difference_as_percent_of_the_gap": 0.1}, "(+1/−1)": {"VASP_eV": 1.13, "dft_eV": 1.14, "difference_as_percent_of_the_gap": 0.8}, "(−1/−2)": {"VASP_eV": 1.93, "dft_eV": 1.94, "difference_as_percent_of_the_gap": 0.6}}, "formation_energy_from_the_elements_in_mid_gap": {"VASP_eV": 0.32, "dft_eV": 0.32, "difference_as_percent": 1.3}, "search_by_charge": {"+4": "It found no state more than 0.05 eV lower.", "+1": "It found no state more than 0.05 eV lower.", "−1": "It found no state more than 0.05 eV lower.", "−2": "It found no state more than 0.05 eV lower."}}, "g0w0": {"method": "Our DFT code ran G₀W₀ from r²SCAN, without spin–orbit coupling, on the host's own cell, with a k-mesh of 4×2×2, and on the defect's closed shells, with the supercell's 60 sites and one k-point. A closed shell's quasiparticle gives the level with the atoms held, and our own code corrects that for the cell's size, taking its charge as a point. VASP's energy of the relaxation that follows is added where an electron leaves, and subtracted where one arrives. A level that takes several electrons at once is the mean of its steps. These levels weren't converged in the cell's size or checked against measurements, and a d or f level can depend strongly on the functional from which G₀W₀ starts.", "host's_gap_eV": 2.13, "levels": {"(+1/−1)": {"r²SCAN+rVV10's_level_as_percent_of_HSE06's_gap": 56, "G₀W₀'s_level_above_its_valence_band_eV": 1.24, "as_percent_of_its_gap": 58, "steps": [{"from_charge": 1, "to_charge": 0, "G₀W₀'s_level_with_the_atoms_held_eV": 1.4, "r²SCAN+rVV10's_relaxation_energy_eV": 0.13, "change_in_a_larger_supercell_eV": 0.01}, {"from_charge": -1, "to_charge": 0, "G₀W₀'s_level_with_the_atoms_held_eV": 0.9, "r²SCAN+rVV10's_relaxation_energy_eV": 0.27, "change_in_a_larger_supercell_eV": 0.03}]}, "(−1/−2)": {"r²SCAN+rVV10's_level_as_percent_of_HSE06's_gap": 97, "G₀W₀'s_level_above_its_valence_band_eV": 2.13, "as_percent_of_its_gap": 100, "steps": [{"from_charge": -1, "to_charge": -2, "G₀W₀'s_level_with_the_atoms_held_eV": 2.3, "r²SCAN+rVV10's_relaxation_energy_eV": 0.17, "change_in_a_larger_supercell_eV": 0.01}]}}}}, "HSE06": {"method": {"name": "HSE06 supercell at one k-point, with the atoms relaxed from where r²SCAN+rVV10 left them after a search in PBEsol, and corrected for its size, with r²SCAN+rVV10's changes of energy in a larger supercell of 120 atoms at four k-points", "program": "Our DFT code, after the semilocal runs in VASP 6.6.1, with our own scripts for the search, the relaxations and the size correction", "known_error": "As it's run here, against 9 measured levels of interstitials (all in Si or Ge), this method was 0.13 eV off on average, or 12% of the gap (28% at worst), where guessing mid-gap is 26% off. Any that it didn't find in the gap (2) count as at its edge. That missed our pass mark, since it lacked over a fifth of the levels. It gave no value for 1 more. As it's run here, against 33 measured levels of 4d and 5d metals on a site (21 in Si or Ge), this method was 0.12 eV off on average, or 10% of the gap (32% at worst), and mostly too high, where guessing mid-gap is 26% off. Any that it didn't find in the gap (6) count as at its edge. That passed our mark. The tests of the method as it's run here weren't blind: the calculation, and our rules for which values count, were refined after results on those cases had been seen, though nothing was fitted to them."}, "values": {"host_band_gap_eV": 2.04, "stable_charges": [4, 1, -1], "further_charges_may_be_stable": true, "transition_levels": [{"charges": "+4/+1", "above_valence_band_eV": 0.3, "below_conduction_band_eV": 1.74}, {"charges": "+1/-1", "above_valence_band_eV": 1.22, "below_conduction_band_eV": 0.81}]}}, "DD-RSH-CAM": {"method": {"name": "DD-RSH-CAM supercell at one k-point, with the atoms relaxed from where r²SCAN+rVV10 left them after a search in PBEsol, and corrected for its size, with r²SCAN+rVV10's changes of energy in a larger supercell of 120 atoms at four k-points", "program": "Our DFT code, after the semilocal runs in VASP 6.6.1, with our own scripts for the search, the relaxations and the size correction", "known_error": "As it's run here, against 9 measured levels of interstitials (all in Si or Ge), this method was 0.23 eV off on average, or 20% of the gap (54% at worst), and mostly too high, where guessing mid-gap is 26% off. Any that it didn't find in the gap (2) count as at its edge. That missed our pass mark, since it lacked over a fifth of the levels. It gave no value for 1 more. As it's run here, against 31 measured levels of 4d and 5d metals on a site (21 in Si or Ge), this method was 0.17 eV off on average, or 13% of the gap (32% at worst), and mostly too high, where guessing mid-gap is 25% off. Any that it didn't find in the gap (6) count as at its edge. That passed our mark. It gave no value for 2 more. The tests of the method as it's run here weren't blind: the calculation, and our rules for which values count, were refined after results on those cases had been seen, though nothing was fitted to them."}, "values": {"host_band_gap_eV": 2.16, "stable_charges": [4, 3, 1, -1, -2], "further_charges_may_be_stable": true, "transition_levels": [{"charges": "+4/+3", "below_conduction_band_eV": 1.83}, {"charges": "+3/+1", "above_valence_band_eV": 0.41, "below_conduction_band_eV": 1.75}, {"charges": "+1/-1", "above_valence_band_eV": 1.29, "below_conduction_band_eV": 0.87}, {"charges": "-1/-2", "above_valence_band_eV": 2.14, "below_conduction_band_eV": 0.02}]}}}, "formation_energy_from_the_elements_in_mid_gap": {"about": "The guest comes from its element at 0 K, and any atom that it replaces returns to its own, so no compound limits their chemical potentials. The Fermi level is in the middle of HSE06's gap, and each method has its own lowest charge there. The elements have r²SCAN's structures and magnetic orders in each method, but for weak moments and moves worth under 0.05 eV, and any change that r²SCAN found in a larger supercell is added in each. Unless it's noted otherwise, the r²SCAN and rev-vdW-DF2 values are VASP's, shifted by our DFT code's difference from it on single points in r²SCAN. The HSE06 value comes from the same code and supercells as its levels, with no dispersion forces. The rev-vdW-DF2 value comes from single points in VASP on r²SCAN's structures and spins, at each charge within 0.5 eV of the lowest in r²SCAN. HSE06's and rev-vdW-DF2's formation energies haven't been checked against measurements. HSE06's value rests on elemental Ta, and a hybrid is poorly suited to a metal with partly filled d bands.", "r²SCAN+rVV10": {"program": "VASP, shifted towards our DFT code", "charge": 1, "energy_eV": 0.32}, "HSE06": {"program": "our DFT code", "charge": 1, "energy_eV": 0.39, "by_charge_with_fermi_level_at_valence_band_top_eV": {"+4": -1.51, "+1": -0.62, "−1": 1.82}}, "rev-vdW-DF2": {"program": "VASP, shifted towards our DFT code", "charge": 1, "energy_eV": 0.3}, "agreement": {"on_the_sign": "they agree", "spread_eV": 0.09, "spread_as_percent_of_the_mean_size": 27}}, "explaining_quantities": {"about": "These are for the first supercell, and the charges that came out stable, except those whose energy is only an estimate. Each functional relaxes from the last one's structure, and stops once it's predicted to gain under 8 meV more (16 in r²SCAN, after its first step), so distances may be a few hundredths of an Å off its own minimum, or still the last one's. One k-point can split bonds that should be equal, by as much as 6% for a soft centre in a narrow gap, and so a splitting of that size doesn't show a real distortion. A guest's move off its site may be false too. Orbitals are Kohn–Sham ones at the supercell's one k-point, which misses the band edges, and count from that functional's own valence-band top with no correction for the cell's charge, so they aren't transition levels. The nearest atoms needn't all be bonded.", "host_band_edges_on_r²SCAN+rVV10's_structure_with_the_mean_potentials_aligned": {"r²SCAN+rVV10": {"valence_band_top_eV": 0.0, "conduction_band_bottom_eV": 1.48}, "HSE06": {"valence_band_top_eV": -0.25, "conduction_band_bottom_eV": 1.75}}, "host_static_permittivity_in_r²SCAN_principal_values": [7.4, 12.0, 14.9], "r²SCAN+rVV10": {"moments_and_shares": "within VASP's atomic spheres", "by_charge": {"+4": {"nearest_atoms_Å": {"Se": [2.43, 2.56, 2.6, 2.63, 2.68, 2.83]}, "largest_move_of_a_host_atom_Å": 0.73, "the_cell's_moment_μB": 1, "moment_on_the_guest_μB": 0.5, "highest_filled_orbital": {"eV": 0.45, "percent_on_the_guest": 48}, "lowest_empty_orbital": {"eV": 1.09, "percent_on_the_guest": 33}}, "+1": {"nearest_atoms_Å": {"Se": [2.42, 2.43, 2.55, 2.76], "As": [2.64, 2.66]}, "largest_move_of_a_host_atom_Å": 0.9, "the_cell's_moment_μB": 0, "highest_filled_orbital": {"eV": 0.08, "percent_on_the_guest": 18}, "lowest_empty_orbital": {"eV": 1.1, "percent_on_the_guest": 22}}, "-1": {"nearest_atoms_Å": {"Se": [2.47, 2.48, 2.53, 2.85], "As": [2.5, 2.63]}, "largest_move_of_a_host_atom_Å": 1.98, "the_cell's_moment_μB": 0, "highest_filled_orbital": {"eV": 0.48, "percent_on_the_guest": 6}, "lowest_empty_orbital": {"eV": 1.47, "percent_on_the_guest": 24}}, "-2": {"nearest_atoms_Å": {"Se": [2.49, 2.5, 2.55, 2.68], "As": [2.54, 2.61]}, "largest_move_of_a_host_atom_Å": 2.01, "the_cell's_moment_μB": 1, "moment_on_the_guest_μB": 0.17, "highest_filled_orbital": {"eV": 1.15, "percent_on_the_guest": 20}, "lowest_empty_orbital": {"eV": 1.43, "percent_on_the_guest": 16}}}}, "HSE06": {"moments_and_shares": "Hirshfeld's and Voronoi's, in our DFT code", "by_charge": {"+4": {"nearest_atoms_Å": {"Se": [2.42, 2.55, 2.6, 2.63, 2.67, 2.81]}, "largest_move_of_a_host_atom_Å": 0.76, "the_cell's_moment_μB": 1, "highest_filled_orbital": {"eV": 0.41, "percent_on_the_guest": 37}, "lowest_empty_orbital": {"eV": 1.58, "percent_on_the_guest": 24}}, "+1": {"nearest_atoms_Å": {"Se": [2.42, 2.43, 2.54, 2.73], "As": [2.63, 2.65]}, "largest_move_of_a_host_atom_Å": 0.9, "the_cell's_moment_μB": 0, "highest_filled_orbital": {"eV": 0.09, "percent_on_the_guest": 12}, "lowest_empty_orbital": {"eV": 1.6, "percent_on_the_guest": 17}}, "-1": {"nearest_atoms_Å": {"Se": [2.46, 2.48, 2.54, 2.8], "As": [2.47, 2.62]}, "largest_move_of_a_host_atom_Å": 1.96, "the_cell's_moment_μB": 0, "highest_filled_orbital": {"eV": 0.61, "percent_on_the_guest": 6}, "lowest_empty_orbital": {"eV": 2.02, "percent_on_the_guest": 17}}}}, "DD-RSH-CAM": {"moments_and_shares": "Hirshfeld's and Voronoi's, in our DFT code", "by_charge": {"+4": {"nearest_atoms_Å": {"Se": [2.43, 2.55, 2.6, 2.63, 2.67, 2.81]}, "largest_move_of_a_host_atom_Å": 0.76, "the_cell's_moment_μB": 1, "moment_on_the_guest_μB": 0.65, "highest_filled_orbital": {"percent_on_the_guest": 36}, "lowest_empty_orbital": {"eV": 1.72, "percent_on_the_guest": 24}}, "+3": {"nearest_atoms_Å": {"Se": [2.5, 2.62, 2.63, 2.64, 2.67, 2.73]}, "largest_move_of_a_host_atom_Å": 0.66, "the_cell's_moment_μB": 2, "moment_on_the_guest_μB": 1.28, "highest_filled_orbital": {"eV": 0.54, "percent_on_the_guest": 45}, "lowest_empty_orbital": {"eV": 1.86, "percent_on_the_guest": 9}}, "+1": {"nearest_atoms_Å": {"Se": [2.42, 2.44, 2.54, 2.73], "As": [2.64, 2.65]}, "largest_move_of_a_host_atom_Å": 0.9, "the_cell's_moment_μB": 0, "highest_filled_orbital": {"eV": 0.09, "percent_on_the_guest": 12}, "lowest_empty_orbital": {"eV": 1.73, "percent_on_the_guest": 17}}, "-1": {"nearest_atoms_Å": {"Se": [2.47, 2.49, 2.54, 2.81], "As": [2.48, 2.63]}, "largest_move_of_a_host_atom_Å": 1.97, "the_cell's_moment_μB": 0, "highest_filled_orbital": {"eV": 0.61, "percent_on_the_guest": 6}, "lowest_empty_orbital": {"eV": 2.14, "percent_on_the_guest": 17}}, "-2": {"nearest_atoms_Å": {"Se": [2.5, 2.51, 2.55, 2.64], "As": [2.52, 2.6]}, "largest_move_of_a_host_atom_Å": 1.99, "the_cell's_moment_μB": 1, "moment_on_the_guest_μB": 0.28, "highest_filled_orbital": {"eV": 1.36, "percent_on_the_guest": 17}, "lowest_empty_orbital": {"eV": 2.1, "percent_on_the_guest": 10}}}}}, "structure": {"host": {"relaxed_in": "r²SCAN+rVV10", "relaxed_by": "our DFT code", "cell": {"a": 4.322, "b": 9.996, "c": 12.807, "beta": 109.2}, "sites": [["As", "4e", 0.108, 0.1757, 0.4892], ["As", "4e", 0.3747, 0.1973, 0.7645], ["Se", "4e", 0.1281, 0.6193, 0.5974], ["Se", "4e", 0.3178, 0.0911, 0.3468], ["Se", "4e", 0.4401, 0.702, 0.3782]], "starting_structure": "a measured one from the Crystallography Open Database"}, "defect_in_r²SCAN+rVV10": {"supercell_vectors_Å": [[0.0, 9.996, 0.0], [0.104, 0.0, 12.094], [12.967, 0.0, 0.006]], "the_16_nearest_atoms_from_the_guest_by_charge_Å": {"+4": [["Se", 1.88, -0.88, 1.28], ["Se", -0.15, -1.97, -1.63], ["Se", -0.24, 2.19, 1.38], ["Se", 1.79, 1.29, -1.43], ["Se", -2.08, -1.1, 1.28], ["Se", -2.26, 1.24, -1.17], ["As", 1.36, -2.96, 0.12], ["As", -0.55, -2.09, 3.01], ["As", 0.18, 2.25, -3.1], ["As", -1.79, 3.43, -0.27], ["As", 2.59, 3.32, -0.19], ["As", -2.78, -3.17, 0.06], ["Se", 0.02, -4.09, 1.79], ["Se", 3.98, 2.08, 1.37], ["Se", 2.04, 1.0, 4.16], ["Se", -0.29, 4.31, -1.96]], "+1": [["Se", 1.98, -1.29, -0.52], ["Se", -0.06, 2.23, -0.98], ["Se", -0.6, -0.04, 2.48], ["As", -1.35, -0.6, -2.18], ["As", 1.56, 2.03, 0.69], ["Se", -2.62, -0.87, -0.16], ["As", -3.34, 1.39, 0.73], ["As", 0.06, -3.8, 0.9], ["As", 3.29, -0.03, -2.2], ["As", 0.97, 1.28, 3.86], ["Se", 3.59, 1.99, -0.86], ["Se", 1.77, 1.06, -3.72], ["Se", 1.62, -3.09, 2.59], ["As", 0.01, -3.63, -2.49], ["Se", -2.36, 1.17, -3.53], ["Se", -0.68, 4.1, 1.87]], "-1": [["Se", -1.89, -1.58, -0.25], ["Se", 1.13, 2.09, -0.7], ["As", -1.5, 1.9, -0.6], ["Se", 0.57, -0.65, 2.38], ["As", 0.99, -1.09, -2.18], ["Se", 2.45, -1.42, -0.24], ["As", 3.39, 0.65, 0.76], ["As", -3.35, -0.95, -2.07], ["As", -0.99, 0.41, 3.92], ["Se", -1.83, 0.16, -3.63], ["Se", 2.28, 0.35, -3.64], ["Se", -4.04, 1.18, -1.11], ["Se", 0.79, 3.42, 2.72], ["Se", -1.41, -3.65, 2.16], ["Se", 0.94, -4.44, -0.62], ["Se", -3.93, -0.67, 2.35]], "-2": [["Se", -1.94, -1.55, -0.26], ["Se", 1.1, 2.13, -0.7], ["As", -1.48, 1.97, -0.63], ["Se", 0.59, -0.61, 2.4], ["As", 0.88, -1.07, -2.21], ["Se", 2.33, -1.3, -0.27], ["As", 3.45, 0.8, 0.84], ["As", -3.41, -0.84, -2.04], ["As", -0.99, 0.44, 3.92], ["Se", -1.9, 0.27, -3.61], ["Se", 2.29, 0.41, -3.63], ["Se", -4.09, 1.3, -1.08], ["Se", -1.43, -3.6, 2.18], ["Se", 0.79, 3.48, 2.76], ["Se", 0.89, -4.42, -0.6], ["Se", -3.94, -0.62, 2.36]]}}}, "notes": {"on all the methods": ["Charges from +5 to −3 were calculated, in a supercell of 60 atoms whose images lie 10.0 Å apart. There, at one mean-value k-point, away from Γ, VASP relaxed 249 defect structures with PBEsol, and then, with r²SCAN+rVV10, the best at each charge that the defect held. A relaxation stops, often at its first step in the second functional, once it is predicted to gain under 4 meV more in the first or 8 meV in the second (16 after its first step), and that gain is counted. One that runs out of steps may have up to 50 meV left. The size correction (after Kumagai and Oba) uses a static permittivity of 7.4 to 14.9 by axis. Of the structures in PBEsol, 108 began from random places, at charges of +5, +4, +3, +2, +1, 0, −1, −2 and −3, and 35 of these came to no usable end. Where PBEsol left other forms near the best there, the lowest few were relaxed in r²SCAN+rVV10 too. Last, 18 in PBEsol began from the best structure of a nearby charge. That stage, with its finds carried to nearby charges, lowered the first supercell's own state by 0.22 eV at −1 and 0.12 eV at −2. Since the first supercell's size can decide between close structures, one more of them, at a charge of 0, was relaxed in r²SCAN+rVV10 in a larger one too. No clearly lower state came of that.", "Only its likeliest places and some random ones were calculated, so a lower one may have been missed.", "A guest that takes a host atom's site, and leaves that atom between the others, can count as this defect too, but the search often misses such forms. The values aren't compared with those of the two as separate defects, which may cost less.", "Only the nearest neighbours are listed, so longer bonds may be left out.", "Every value leaves out spin–orbit coupling, which in r²SCAN+rVV10 hardly changes the host's gap. It is strong in the 5d shell of Ta, so any level or spin that involves that shell is less sure.", "The host was relaxed with its symmetry kept. On a coarser k-mesh that both codes took, VASP's gap with the supercell's PAW files differs from our DFT code's in HSE06 by −0.006 eV (−0.3%), and in DD-RSH-CAM by +0.011 eV (+0.5%).", "DD-RSH-CAM's share of exact exchange comes from the electronic permittivity in r²SCAN, and wasn't made self-consistent. Fitted to the screening in the random-phase approximation on r²SCAN's bands, its inverse range is 1.20 Å⁻¹.", "The search can still miss a lower structure. In 91 settled defects of a random sample, twelve further random starting structures at each charge that they held lowered the least energy at some Fermi level by over 0.1 eV in 11, in r²SCAN's first supercell. The median of those falls was 0.4 eV (17% of the gap), and the largest 1.9 eV. Counting unstable charges too, 27 of 424 states fell by over 0.1 eV. This record's values include no such further random structures.", "At a charge of −1 and −2, the stage with random starts replaced the search's earlier state, for a gain of under 0.5 eV. That earlier state didn't go on to any larger supercell or hybrid, where it could be the lower. ", "To scale any error here, 0.1 eV is 5% of this crystal's gap in HSE06. The tests and other runs of ours that the methods' notes cite mostly used earlier builds of the programs."], "on r²SCAN+rVV10": ["Aligned by the mean electrostatic potential, HSE06's valence-band top lies 0.25 eV below r²SCAN+rVV10's, and its conduction-band bottom 0.26 eV above r²SCAN+rVV10's, whose gap is 1.48 eV with the supercell's settings. Unless it is said below, a deep level stays put while those edges move, so its depth changes by that edge's shift.", "With r²SCAN+rVV10, VASP also relaxed the states that are stable or nearly so in a larger supercell, of 120 atoms whose images lie 15.7 Å apart, and corrected them likewise. That changed their energies by +0.22 eV at +5, +0.09 eV at +4, +0.10 eV at +3, +0.08 eV at +2, −0.10 eV at +1, −0.09 eV at 0, −0.06 eV at −1, −0.06 eV at −2 and −0.05 eV at −3. In that cell they and the perfect crystal were last relaxed with four k-points in place of one, which by itself changed their energies by up to 0.05 eV. The results include those changes, while the structures and the relaxation that follows a capture are the first cell's. Any other charge takes the change of the nearest one that was repeated. Counting from the valence-band top, the first cell alone gave (+5/+4) at 0.06 eV; (+4/+3) at 0.29 eV; (+3/+1) at 0.35 eV; (+1/−1) at 1.11 eV; (−1/−2) at 1.92 eV.", "The level (+4/+1) takes more than one electron at once (negative U), and there the charge +3 lies 0.04 eV higher and +2 lies 0.41 eV higher. The level (+1/−1) takes more than one electron at once, but there the charge 0 lies 0.04 eV higher, so near that a negative U isn't shown.", "At a charge of +4, with one unpaired electron and 60% of the atoms' spin on one Ta, it has 6 Se at 2.43 to 2.83 Å, and one As atom has moved 0.7 Å away from it. At a charge of +1, it has 4 Se at 2.42 to 2.76 Å and 2 As at 2.65 Å, and one As atom has moved 0.9 Å away from it. At a charge of −1, it has 4 Se at 2.47 to 2.85 Å and 2 As at 2.50 to 2.63 Å, and one As atom has moved 2.0 Å off its site. At a charge of −2, with one unpaired electron and 50% of the atoms' spin on one Ta and one As, it has 4 Se at 2.49 to 2.68 Å and 2 As at 2.54 to 2.61 Å, and one As atom has moved 2.0 Å off its site.", "At a charge of +3 it or the atoms near it can rearrange, but the best such structure that was found misses being stable by 0.04 eV where it comes nearest: it has 5 Se at 2.38 to 2.78 Å and 1 As at 2.75 Å, and one Se atom has moved 0.9 Å off its site.", "From its element at 0 K, whatever else that would form, it costs 2.36 eV less.", "At a charge of −1 the defect can capture a hole from the valence-band top, which frees 1.08 eV. The atoms then rearrange, by 41.8 amu^½ Å in mass-weighted distance, and give 0.27 eV to phonons, so the emission peaks at 0.82 eV. Of that relaxation, 0.03 eV is the correction for the cell's size, mostly for the ions' polarisation beyond it. The motion and its forces are only those within the cell. An atom moves by 1.5 Å or more, even to the nearest copy of the final structure. Any error in HSE06's gap passes into these energies. This capture is at the level (0/−1), 1.08 eV above the valence-band top and 0.91 eV below the conduction-band bottom. That isn't among the levels above, since the state at a charge of 0 misses being stable by 0.04 eV where it comes nearest. In that state, with one unpaired electron and 44% of the atoms' spin on one Ta and one As, it has 4 Se at 2.40 to 2.78 Å and 2 As at 2.62 Å, and 2 As atoms have moved 0.6 to 0.8 Å off their sites. One pair of parabolas doesn't describe so long a move, so the phonons' energy, the Huang–Rhys factor and the barrier can't be trusted. This isn't the light of a transition within Ta's own d or f shells, which wasn't calculated. In our tests of an earlier version of this method in GaN, emission peaks were 0.15 to 0.9 eV too low, or 4 to 26% of its gap.", "At a charge of +5, +3, +1, −1 and −3 at least one starting structure didn't settle, or moved atoms too far out for this cell, and is left out. Where Ta has a partly filled d or f shell, its levels are less sure, since r²SCAN misplaces such a shell. That near the valence-band top, and at so high a charge, (+4/+1) may not lie in the gap at all, given the error of the correction for the cell's size. That near the conduction-band bottom, and at so high a charge, (−1/−2) may not lie in the gap at all, given the error of the correction for the cell's size.", "At a charge of −3, where it isn't stable, the last carriers may be the band's own, which only so small a cell holds near the defect. The size correction reaches 3.3 eV in the first supercell, so the energy at a charge of +5 and +4 is less sure. The level (−1/−2) lies inside r²SCAN's own conduction band, and would leave the gap if it moved with that edge to HSE06's.", "The chemical potentials rest on energies at 0 K in r²SCAN+rVV10, by our DFT code, of the elements, the host and any competing phases, each relaxed within its symmetry and searched for lower magnetic states in small cells. Those phases were picked from lists of known and predicted crystals by earlier calculations and learned potentials' estimates, so one may have been missed. Unmeasured cells that seem to be only the host with a little of the guest weren't counted."], "on HSE06": ["Our DFT code then relaxed the perfect cell and eleven of the defect's structures in HSE06, on the same lattice but without dispersion forces. The perfect cell's atoms moved by up to 0.03 Å, which gained 0.11 eV, and the defect's structures were given the same moves beforehand. The valence-band top and the gap of 2.04 eV are HSE06's by our DFT code for the crystal's own cell, whose atoms were relaxed likewise, but on a k-mesh and with its symmetry kept. That widened the gap by 0.04 eV.", "At each structure's end our DFT code searched for a lower electronic state, with the net spin free. The atoms were held in that search, so it can miss a state that is lower only once they have moved. For the states that count it found none more than 0.03 eV lower.", "With r²SCAN+rVV10, VASP also relaxed the states that are stable or nearly so in a larger supercell, of 120 atoms whose images lie 15.7 Å apart, and corrected them likewise. That changed their energies by +0.22 eV at +5, +0.09 eV at +4, +0.10 eV at +3, +0.08 eV at +2, −0.10 eV at +1, −0.09 eV at 0, −0.06 eV at −1, −0.06 eV at −2 and −0.05 eV at −3. In that cell they and the perfect crystal were last relaxed with four k-points in place of one, which by itself changed their energies by up to 0.05 eV. HSE06 wasn't run in that cell, and its energies at those charges are given the same changes. Any other charge takes the change of the nearest one that was repeated.", "As the Fermi level rises through the gap, the defect's charge goes from +4 to +1, then −1. (+4/+1) lies 0.30 eV above the valence-band top and 1.74 eV below the conduction-band bottom. It takes more than one electron at once (negative U), and there the charge +3 lies 0.00 eV higher and +2 lies 0.35 eV higher. (+1/−1) lies 1.22 eV above the valence-band top and 0.81 eV below the conduction-band bottom. It takes more than one electron at once, but there the charge 0 lies 0.04 eV higher, so near that a negative U isn't shown.", "Counting from the valence-band top, the study from r²SCAN+rVV10's energies, in HSE06's gap of 2.00 eV on r²SCAN's structure, has (+4/+1) at 0.26 eV; (+1/−1) at 1.13 eV; (−1/−2) at 1.93 eV.", "At a charge of +4, with one unpaired electron and 60% of the atoms' spin on one Ta, it has 6 Se at 2.42 to 2.81 Å, and one As atom has moved 0.8 Å away from it. At a charge of +1, it has 4 Se at 2.42 to 2.73 Å and 2 As at 2.64 Å, and one As atom has moved 0.9 Å away from it. At a charge of −1, it has 4 Se at 2.46 to 2.80 Å and 2 As at 2.47 to 2.62 Å, and one As atom has moved 2.0 Å off its site.", "At a charge of −3 it can rearrange, but the best such structure that was found misses being stable by 0.28 eV where it comes nearest: it has 4 Se at 2.49 to 2.60 Å and 2 As at 2.52 to 2.58 Å, and one As atom has moved 2.0 Å off its site.", "The defect's own relaxation in HSE06 gained 0.05 eV at +5, 0.04 eV at +4, 0.03 eV at +3, 0.05 eV at +2, 0.02 eV at +1, 0.03 eV at 0, 0.03 eV at −1, 0.04 eV at −2 and 0.06 eV at −3.", "The following capture's numbers are only for information, and aren't settled, since one of its two states isn't counted as stable. At a charge of −1 the defect can capture a hole from the valence-band top, which frees 1.18 eV. The atoms then rearrange, by 42.1 amu^½ Å in mass-weighted distance, and give 0.33 eV to phonons, so the emission peaks at 0.85 eV. Of that relaxation, 0.03 eV is the correction for the cell's size, mostly for the ions' polarisation beyond it. The motion and its forces are only those within the cell. An atom moves by 1.5 Å or more, even to the nearest copy of the final structure. By the forces that set off that motion, the phonons' mean energy is 15 meV, and so the Huang–Rhys factor is 22. That makes the band 0.17 eV wide at half its height in the cold, and 0.31 eV at 300 K. The two states' parabolas cross 0.53 eV up, which is the classical barrier to capture without light. Any error in HSE06's gap passes into these energies. This capture is at the level (0/−1), 1.18 eV above the valence-band top and 0.86 eV below the conduction-band bottom. That isn't among the levels above, since the state at a charge of 0 misses being stable by 0.04 eV where it comes nearest. In that state, with one unpaired electron and 41% of the atoms' spin on one Ta and one As, it has 4 Se at 2.41 to 2.76 Å and 2 As at 2.59 to 2.63 Å, and 2 As atoms have moved 0.6 to 0.8 Å off their sites.", "At a charge of +5, +3, +1, −1 and −3 at least one starting structure didn't settle, or moved atoms too far out for this cell, and is left out. Where Ta has a partly filled d or f shell, its levels are less sure, since its starting structures and spins come from semilocal functionals, and a hybrid too can misplace such a shell. That near the valence-band top, and at so high a charge, (+4/+1) may not lie in the gap at all, given the error of the correction for the cell's size."], "on DD-RSH-CAM": ["Our DFT code then relaxed the perfect cell and eleven of the defect's structures in DD-RSH-CAM, on the same lattice but without dispersion forces. The perfect cell's atoms moved by up to 0.03 Å, which gained 0.12 eV, and the defect's structures were given the same moves beforehand. The valence-band top and the gap of 2.16 eV are DD-RSH-CAM's by our DFT code for the crystal's own cell, whose atoms were relaxed likewise, but on a k-mesh and with its symmetry kept. That widened the gap by 0.04 eV. DD-RSH-CAM's share of exact exchange falls from 100% at short range to 11% at long range, which is the inverse of the crystal's electronic permittivity, and is half way between at 0.4 Å.", "At each structure's end our DFT code searched for a lower electronic state, with the net spin free. The atoms were held in that search, so it can miss a state that is lower only once they have moved. For the states that count it found none more than 0.03 eV lower.", "With r²SCAN+rVV10, VASP also relaxed the states that are stable or nearly so in a larger supercell, of 120 atoms whose images lie 15.7 Å apart, and corrected them likewise. That changed their energies by +0.22 eV at +5, +0.09 eV at +4, +0.10 eV at +3, +0.08 eV at +2, −0.10 eV at +1, −0.09 eV at 0, −0.06 eV at −1, −0.06 eV at −2 and −0.05 eV at −3. In that cell they and the perfect crystal were last relaxed with four k-points in place of one, which by itself changed their energies by up to 0.05 eV. DD-RSH-CAM wasn't run in that cell, and its energies at those charges are given the same changes. Any other charge takes the change of the nearest one that was repeated.", "As the Fermi level rises through the gap, the defect's charge goes from +4 to +3, then +1, then −1, then −2. (+4/+3) lies 0.33 eV above the valence-band top and 1.83 eV below the conduction-band bottom. (+3/+1) lies 0.41 eV above the valence-band top and 1.75 eV below the conduction-band bottom. It takes more than one electron at once (negative U), and there the charge +2 lies 0.25 eV higher. (+1/−1) lies 1.29 eV above the valence-band top and 0.87 eV below the conduction-band bottom. It takes more than one electron at once, but there the charge 0 lies 0.03 eV higher, so near that a negative U isn't shown. (−1/−2) lies 2.14 eV above the valence-band top and 0.02 eV below the conduction-band bottom.", "Counting from the valence-band top, the study from r²SCAN+rVV10's energies, in HSE06's gap of 2.0 eV, has (+4/+1) at 0.26 eV; (+1/−1) at 1.13 eV; (−1/−2) at 1.93 eV. That puts (+4/+1) 1.73 eV, (+1/−1) 0.87 eV and (−1/−2) 0.07 eV below HSE06's conduction-band bottom.", "At a charge of +3, with two unpaired electrons and 63% of the atoms' spin on one Ta, it has 6 Se at 2.50 to 2.73 Å. At a charge of +4, with one unpaired electron and 61% of the atoms' spin on one Ta, it has 6 Se at 2.43 to 2.81 Å, and one As atom has moved 0.8 Å away from it. At a charge of +1, it has 4 Se at 2.42 to 2.73 Å and 2 As at 2.64 Å, and one As atom has moved 0.9 Å away from it. At a charge of −1, it has 4 Se at 2.47 to 2.81 Å and 2 As at 2.48 to 2.63 Å, and one As atom has moved 2.0 Å off its site. At a charge of −2, with one unpaired electron and 44% of the atoms' spin on one Ta and one As, it has 4 Se at 2.50 to 2.64 Å and 2 As at 2.52 to 2.60 Å, and one As atom has moved 2.0 Å off its site.", "The defect's own relaxation in DD-RSH-CAM gained 0.05 eV at +5, 0.04 eV at +4, 0.03 eV at +3, 0.06 eV at +2, 0.02 eV at +1, 0.03 eV at 0, 0.03 eV at −1, 0.04 eV at −2 and 0.06 eV at −3.", "The following capture's numbers are only for information, and aren't settled, since one of its two states isn't counted as stable. At a charge of −1 the defect can capture a hole from the valence-band top, which frees 1.26 eV. The atoms then rearrange, by 42.1 amu^½ Å in mass-weighted distance, and give 0.34 eV to phonons, so the emission peaks at 0.92 eV. Of that relaxation, 0.03 eV is the correction for the cell's size, mostly for the ions' polarisation beyond it. The motion and its forces are only those within the cell. An atom moves by 1.5 Å or more, even to the nearest copy of the final structure. By the forces that set off that motion, the phonons' mean energy is 14 meV, and so the Huang–Rhys factor is 24. That makes the band 0.16 eV wide at half its height in the cold, and 0.32 eV at 300 K. The two states' parabolas cross 0.63 eV up, which is the classical barrier to capture without light. Any error in DD-RSH-CAM's gap passes into these energies. This capture is at the level (0/−1), 1.26 eV above the valence-band top and 0.90 eV below the conduction-band bottom. That isn't among the levels above, since the state at a charge of 0 misses being stable by 0.03 eV where it comes nearest. In that state, with one unpaired electron and 41% of the atoms' spin on one Ta and one As, it has 4 Se at 2.41 to 2.75 Å and 2 As at 2.62 Å, and 2 As atoms have moved 0.6 to 0.8 Å off their sites.", "At a charge of +5, +3, +1, −1 and −3 at least one starting structure didn't settle, or moved atoms too far out for this cell, and is left out. Where Ta has a partly filled d or f shell, its levels are less sure, since its starting structures and spins come from semilocal functionals, and a hybrid too can misplace such a shell. That near the conduction-band bottom, and at so high a charge, (−1/−2) may not lie in the gap at all, given the error of the correction for the cell's size."]}, "run_times": ["HSE06 single point, with a search for lower states, in our DFT code, 2 runs (60 to 61 atoms): 222 to 1,111 s each on 8 vCPUs (AMD EPYC, Intel Xeon).", "HSE06 relaxation, with a search for lower states, in our DFT code (60 atoms): 16 s on one H200.", "HSE06 band edges of the host in our DFT code (20 atoms): 18 s on 16 vCPUs (AMD EPYC).", "HSE06 relaxation of the host's own cell in our DFT code (20 atoms): 133 s on 8 vCPUs (Intel Xeon).", "HSE06 band edges of the host in our DFT code (20 atoms): 52 s on 8 vCPUs (AMD EPYC).", "HSE06 relaxation, with a search for lower states, in our DFT code, 12 runs (61 atoms): 365 to 1,448 s each on 8 vCPUs (AMD EPYC, Intel Xeon).", "DD-RSH-CAM single point, with a search for lower states, in our DFT code, 2 runs (60 to 61 atoms): 384 to 793 s each on 8 vCPUs (AMD EPYC, Intel Xeon).", "DD-RSH-CAM relaxation, with a search for lower states, in our DFT code, 13 runs (60 to 61 atoms): 313 to 2,290 s each on 8 vCPUs (AMD EPYC, Intel Xeon).", "DD-RSH-CAM band edges of the host in our DFT code (20 atoms): 24 s on 16 vCPUs (AMD EPYC).", "DD-RSH-CAM relaxation of the host's own cell in our DFT code (20 atoms): 84 s on 8 vCPUs (AMD EPYC).", "DD-RSH-CAM band edges of the host in our DFT code (20 atoms): 127 s on 8 vCPUs (Intel Xeon).", "HSE06 single point of a reference in our DFT code (1 atoms): 13 s on 8 vCPUs (AMD EPYC).", "r²SCAN+rVV10 single point, with a search for lower states, in our DFT code, 5 runs (60 to 61 atoms): 83 to 401 s each on 8 vCPUs (AMD EPYC, Intel Xeon).", "r²SCAN+rVV10 single point of a reference in our DFT code (1 atoms): 7 s on 8 vCPUs (Intel Xeon).", "G₀W₀ of the host in our DFT code (20 atoms): 68 s on 16 vCPUs (Intel Xeon).", "G₀W₀ of a doped supercell in our DFT code, 2 runs (61 atoms): 284 to 289 s each on 16 vCPUs (Intel Xeon)."]}